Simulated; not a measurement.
{"formula": "LaFeO3", "space_group": "R-3c", "property": "electronic permittivity and Born charges", "method": {"name": "HSE06 perturbation theory, with the ions held, on the structure from r²SCAN+U (U = 2.5 eV on Fe), in its magnetic order", "program": "dft", "known_error": "In our tests of HSE06 on 15 magnetic insulators, beside four in which it gave no value or didn't finish, the electronic permittivity was typically 6% from the measured one, and no crystal's mean error was much over 10%, except in two compounds of Eu, whose values were 20 and 51% too high."}, "notes": ["The indices and the reflectance, at normal incidence, hold well below the gap and above the vibrations, and the polarisability is by Clausius and Mossotti's relation. A single permittivity is a mean over directions, and the single index and the reflectance follow from the mean electronic permittivity. The principal indices are listed lowest first, and the birefringence is their spread.", "Tensors have x along a and y in the plane of a and b, and a Born tensor is that of the atom at its site's listed position, with a row for each direction of the field.", "The structure's stability wasn't tested in HSE06.", "The remaining notes are on the crystal's structure and ground state.", "A real form can lie above another if it is made at high pressure or temperature. DFT can also misrank two forms, as r²SCAN puts rutile above anatase, and hcp Co above bcc.", "In our tests on oxides, the gap in r²SCAN with a U missed measured ones by 0.5 eV on average, and was about as often too wide as too narrow.", "r²SCAN+U can choose the wrong magnetic order, or give one to a crystal that really has none."], "structure": {"cell": {"a": 5.596, "c": 13.454}, "sites": [["La", "6a", 0, 0, 0.25], ["Fe", "6b", 0, 0, 0], ["O", "18e", 0.4301, 0, 0.25]], "relaxed_in": "r²SCAN+U (U = 2.5 eV on Fe)", "starting_structure": "a measured one from the Crystallography Open Database"}, "values": {"electronic_permittivity": 5.26, "refractive_index": 2.29, "principal_refractive_indices": [2.249, 2.316, 2.316], "birefringence": 0.067, "reflectance_below_the_gap": 0.154, "electronic_polarisability_Å3_per_formula_unit": 8.52, "electronic_permittivity_tensor": [[5.36, 0, 0], [0, 5.36, 0], [0, 0, 5.06]], "born_charges_e": [{"site": "La", "mean": 4.23, "tensor": [[4.41, 0, 0], [0, 4.41, 0], [0, 0, 3.85]]}, {"site": "Fe", "mean": 4.06, "tensor": [[4.16, 0.01, 0], [-0.01, 4.16, 0], [0, 0, 3.87]]}, {"site": "O", "mean": -2.76, "tensor": [[-2.64, 0, 0], [0, -3.07, -0.57], [0, -0.59, -2.57]]}]}, "ground_state": {"method": "r²SCAN+U", "program": "dft", "energy_above_hull_meV_per_atom": 6, "magnetic_order": "antiferromagnetic"}, "notes_on_the_results": {"notes": ["The remaining notes are on the crystal's structure and ground state.", "The crystal lies 6 meV per atom above another structure of this formula, a measured one (COD 1561805) in space group Pnma."]}, "run_times": {"this_property": ["HSE06 single point (10 atoms, 50 k-points, spin-polarised): 24 s on 16 vCPUs (AMD EPYC).", "HSE06 DFPT permittivity and Born charges with their ground state (10 atoms, 50 k-points, spin-polarised): 9.9 min on 16 vCPUs (AMD EPYC).", "Together these used 2.7 vCPU-hours."]}}